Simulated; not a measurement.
{"formula": "Sr3Au3Sn2", "space_group": "Cmcm", "property": "relaxed structure and formation energy", "method": {"name": "r²SCAN", "program": "our DFT code", "known_error": "On alloys and other crystals with few anions or none in our tests, it missed measured formation enthalpies by 0.05 eV per atom and volumes by 1.5% on average. Its competing phases and elements may have used any of our builds. Put on one zero, their energies agreed within 0.13 meV per atom in nine of ten, but about one magnetic run in fifty ended in another state."}, "notes": ["A learned potential took the relaxation's first steps, and DFT finished it. No distortion of lower symmetry was looked for, except any that an order of spins or orbitals brings, so the crystal may be unstable against one.", "The values with spin–orbit coupling rest on a further run, with no atom moved. All the others leave it out. In our tests on six compounds, our DFT code and VASP differed by 0.01 eV per atom on average in the coupling's effect on the formation energy.", "The hull is built from a list of measured and predicted phases of these elements, in the same method. Most of those were relaxed by a learned potential and then loosely by DFT, which in a few left the potential's cell as it was.", "In our tests the cohesive energies of 22 transition metals missed by 0.4 eV per atom on average, and a compound carries its elements' errors in proportion.", "The states at the Fermi level are averaged over about 0.1 eV.", "A label such as Sr1 counts that element's sites, in the structure's order.", "The formation energy is relative to fcc Sr (ferromagnetic in r²SCAN, unlike the real metal; the moments lower that metal by about 8 meV per Sr atom), fcc Au and grey Sn.", "Our list of phases has no other structure of this formula, so none was compared.", "r²SCAN puts grey tin, the reference for Sn, about 0.1 eV per atom too far below white tin, the metal (against the real difference in Mehl et al., arXiv:2010.07168). So a metal's formation energy can be about 0.1 eV too high for each Sn atom, as our fit to measured intermetallics also finds, with a wide scatter. That changes its energy above the hull only where elemental Sn is a competing phase."], "values": {"formation_energy_eV_per_atom": -0.733, "energy_above_hull_meV_per_atom": 83, "cohesive_energy_eV_per_atom": 3.5, "band_gap_eV": 0.0, "states_at_fermi_level_per_eV_per_atom": 0.54, "unenhanced_sommerfeld_coefficient_mJ_per_K2_per_mol_of_atoms": 1.27, "density_g_per_cm3": 8.17, "volume_Å3_per_atom": 27.71, "magnetic_order": "none", "formation_energy_with_spin_orbit_eV_per_atom": -0.743, "band_gap_with_spin_orbit_eV": 0.0, "states_at_fermi_level_with_spin_orbit_per_eV_per_atom": 0.52, "dimensions_of_bonding": 3, "is_polar": false, "nearest_neighbours_Å": {"Au–Sn": 2.76, "Sr–Au": 3.33}, "neighbours": {"Sr1": "5 Au (2 at 3.33, 2 at 3.38 and 1 at 3.40 Å), 4 Sn at 3.58 Å and 6 Sr (4 at 4.09 and 2 at 4.20 Å)", "Sr2": "7 Au at 3.33 to 3.60 Å, 4 Sn (2 at 3.37, 1 at 3.42 and 1 at 3.48 Å) and 4 Sr (1 at 3.87, 2 at 4.09 and 1 at 4.20 Å)", "Au1": "2 Sn at 2.76 Å (124° apart) and 7 Sr (2 at 3.38, 1 at 3.40 and 4 at 3.54 Å)", "Au2": "3 Sn (2 at 2.78 and 1 at 3.10 Å), 1 Au at 2.90 Å and 6 Sr (3 at 3.33, 2 at 3.47 and 1 at 3.60 Å)", "Sn": "4 Au (1 at 2.76, 2 at 2.78 and 1 at 3.10 Å) and 6 Sr at 3.37 to 3.58 Å"}, "lowest_mixture_of_other_formulas": [{"formula": "SrAuSn", "space_group": "Pnma", "share_of_atoms": 0.75, "formation_energy_eV_per_atom": -0.815, "structure_is_from": "the Materials Project"}, {"formula": "SrAu", "space_group": "P2_1/m", "share_of_atoms": 0.25, "formation_energy_eV_per_atom": -0.822, "structure_is_from": "the Materials Project"}], "energy_above_that_mixture_meV_per_atom": 83}, "structure": {"cell": {"a": 4.777, "b": 11.58, "c": 16.03}, "sites": [["Sr", "4c", 0, 0.1112, 0.25], ["Sr", "8f", 0, 0.4104, 0.1018], ["Au", "4c", 0, 0.8177, 0.25], ["Au", "8f", 0, 0.1108, 0.042], ["Sn", "8f", 0, 0.2944, 0.5983]], "relaxed_in": "r²SCAN", "before_relaxation": {"source": "a calculated one from the Alexandria database", "space_group": "Cmcm", "cell": {"a": 4.793, "b": 11.785, "c": 15.969}, "sites": [["Sr", "4c", 0, 0.1203, 0.25], ["Sr", "8f", 0, 0.4158, 0.1045], ["Au", "4c", 0, 0.83, 0.25], ["Au", "8f", 0, 0.1106, 0.0412], ["Sn", "8f", 0, 0.29, 0.5964]]}}, "notes_on_the_results": {"notes": ["No lower state came from starting with parallel spins."]}, "run_times": {"relaxation_and_ground_state": ["The learned potential PET-MAD, first guess at the structure, which DFT may not use (16 atoms): 14 s on 4 vCPUs (AMD EPYC).", "Our DFT code, r²SCAN single point, 2 runs (16 atoms): 43 s (96 k-points, light settings) and 64 s (24 k-points, spin-polarised) on 4 vCPUs (Intel Xeon).", "Our DFT code, r²SCAN single point, 3 runs (16 atoms): from 24 s (288 k-points) to 33 s (96 k-points, spin-polarised, light settings) on 16 vCPUs (Intel Xeon), summing to 89 s.", "Our DFT code, r²SCAN relaxation (16 atoms, 96 k-points, 6 steps): 28 s on 16 vCPUs (Intel Xeon).", "Our DFT code, r²SCAN single point with band energies (16 atoms, 120 k-points, bands at 112 k-points): 59 s on 16 vCPUs (Intel Xeon).", "Our DFT code, r²SCAN single point with density of states (16 atoms, 54 k-points, 432-point k-mesh for the density of states): 42 s on 16 vCPUs (Intel Xeon).", "Our DFT code, r²SCAN+SOC single point with density of states (16 atoms, 54 k-points, 432-point k-mesh for the density of states): 2.3 min on 16 vCPUs (Intel Xeon).", "Together these used 1.7 vCPU-hours."]}}